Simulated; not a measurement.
{"formula": "Sr2CaAmO6", "space_group": "P2_1/c", "property": "magnetic ground state among collinear orders", "method": {"name": "r²SCAN", "program": "dft", "known_error": "On compounds of Ce, Yb and the actinides in our tests, it told rightly whether a magnet has a net moment or is an antiferromagnet in 29 of 41, and gave moments to 30 of 43 that have no magnetic order."}, "notes": ["The moments are spins alone, and a site's is that within a sphere whose radius is about 0.4 of its atom's shortest bond.", "A label such as O1 counts that element's sites, in the structure's order.", "The values with spin–orbit coupling rest on a further run, with no atom moved and the spins started along c. All the others leave it out.", "Nearly all the compounds of Am from which the hull is built are copies of like elements' compounds, so a missing competing phase is likelier than usual.", "A partly filled 5f shell has several states in r²SCAN, and a calculation can end in one that is up to 0.1 eV per atom above the lowest, with another gap and another ranking of the magnetic orders. In our tests against measurement, r²SCAN bound trivalent americium too weakly, by about 0.8 eV for each Am atom, and tetravalent by 0.4. So it can make americium divalent where it really isn't.", "The moments on americium are the spins alone, without the orbital moment, which opposes the spin and is usually as large or larger. The real moments on americium, and their order, may be quite different, or they may vanish.", "r²SCAN puts the filled 5f levels of americium too high and the empty ones too low, so the real gap may be much wider than r²SCAN's, as it was by 1.5 to 2 eV in our tests of three dioxides."], "caution": "Some of these results are doubtful; see the notes after them.", "structure": {"cell": {"a": 5.897, "b": 6.051, "c": 10.253, "beta": 125.07}, "sites": [["Sr", "4e", 0.2367, 0.0489, 0.7485], ["Ca", "2a", 0, 0, 0], ["Am", "2d", 0.5, 0, 0.5], ["O", "4e", 0.1734, 0.1894, 0.4526], ["O", "4e", 0.2529, 0.7208, 0.4415], ["O", "4e", 0.3645, 0.0397, 0.2648]], "relaxed_in": "r²SCAN", "starting_structure": "a guess, made by putting other elements into another crystal's structure, with its cell estimated from like compounds, by learned potentials and a fit to DFT's volumes"}, "values": {"magnetic_order": "ferromagnetic", "kind_of_order_is_decided_in_this_method": false, "net_moment_μB_per_formula_unit": 3.0, "magnetisation_T": 0.23, "site_moments_μB": {"Am": 3.2, "O1": -0.13, "O2": -0.1, "O3": -0.1}, "with_spin_orbit": {"sizes_of_spin_moments_μB": {"Am": 2.95}, "net_spin_moment_μB_per_formula_unit": 2.88}, "without_it_on_the_same_k_points": {"sizes_of_spin_moments_μB": {"Am": 3.2}, "net_spin_moment_μB_per_formula_unit": 3.0}, "list_of_orders": [{"order": "spins opposed in all of the Am–Am pairs at 5.90 Å, half at 5.95 Å and none at 6.05 Å", "energy_meV_per_magnetic_atom": -0.3}, {"order": "parallel spins", "energy_meV_per_magnetic_atom": 0}, {"order": "spins opposed in none of the Am–Am pairs at 5.90 Å, half at 5.95 Å and none at 6.05 Å", "energy_meV_per_magnetic_atom": 1.0}, {"order": "spins opposed in none of the Am–Am pairs at 5.90 Å, half at 5.95 Å and all at 6.05 Å", "energy_meV_per_magnetic_atom": 1.6}]}, "ground_state": {"method": "r²SCAN", "program": "dft", "energy_above_hull_meV_per_atom": 0}, "notes_on_the_results": {"notes": ["By their coarse meshes of k-points, the list's energies can be several meV off.", "The magnetic order is undecided, since the lowest states are too close to rank with confidence. One of them has opposed spins and no net moment, and the values are for another.", "No state is clearly lower than this one, of those found from eight collinear starts. The list's distances and energies, per Am, are from rougher runs with fewer k-points, on the structure relaxed from parallel spins. With the full k-points, and relaxed only where that promised a gain, the best other state lies 0.3 meV per Am lower. That is so slight that parallel spins are shown by convention. The gap depends on the order: in r²SCAN and on the same k-points, another state, with opposed spins and no net moment, has a gap that is 0.11 eV wider. The list leaves out further states, from +2.8 up."]}}